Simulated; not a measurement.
{"formula": "La6MoO12", "space_group": "R-3", "property": "point defect", "of": {"defect": "interstitial O"}, "method": {"name": "r²SCAN supercell at one k-point, searched from several starting structures in PBEsol, relaxed in VASP, given its energies by single points in our DFT code, corrected for its size, and set against HSE06's band edges", "program": "VASP 6.6.1 for the supercells' structures, with our DFT code for their energies, our DFT code for the band edges and the permittivity, and pydefect 0.10.1 for the correction", "known_error": "This sort of defect wasn't checked systematically, but donors' levels deeper than 0.1 eV were 0.4 eV from measured ones on average, and anion vacancies' 0.6 eV; formation energies were 0.5 eV off for Schottky and Frenkel pairs, nearly all in halides, and a like calculation of neutral oxygen vacancies was 0.8 eV off. All those tests but the oxygen vacancies' had VASP's energies for the supercells, and not our DFT code's. The cells weren't relaxed again in our DFT code, which would usually change the energies only slightly. A capture's relaxation and emission peak are more sensitive to that."}, "notes": ["Charges from +2 to −2 were calculated, in a supercell of 57 atoms whose images lie 9.9 Å apart. There, at one mean-value k-point, away from Γ, VASP relaxed 20 defect structures with PBEsol, and then, with r²SCAN, the best at each charge that the defect held. A relaxation stops, often at its first step in the second functional, once it is predicted to gain under 4 meV more in the first or 8 meV in the second, and that gain is counted. One that runs out of steps may have up to 50 meV left. The size correction (after Kumagai and Oba) uses a static permittivity of 22 to 36 by axis.", "Each charge's spin was chosen at a k-point that splits degenerate levels, and in PBEsol unless another came close there, so a higher one may be the true one. Only its likeliest places were calculated, so a lower one may have been missed. Only the nearest neighbours are listed, so longer bonds may be left out. In such a compound of Mo, HSE06's gap may be too wide as well as too narrow, and the levels' depths err with it. The edges' error also passes into the formation energies of charged states, and of those with a shallow or localised carrier.", "The remaining notes are on the crystal's structure and ground state.", "The gap in r²SCAN is typically 20 to 30% too narrow, by our tests."], "caution": "Some of these results are doubtful; see the notes after them.", "values": {"host_band_gap_eV": 3.72, "stable_charges": null, "transition_levels": [{"charges": "+2/0", "above_valence_band_eV": 1.02, "below_conduction_band_eV": 2.7}, {"charges": "0/-2", "above_valence_band_eV": 1.82, "below_conduction_band_eV": 1.9}], "formation_energy_with_fermi_level_at_valence_band_top_eV": {"+2": -0.08, "+1": 0.97, "0": 1.97, "-1": 4.17, "-2": 5.62}, "formation_energy_with_fermi_level_in_mid_gap_eV": 1.89, "growth_for_these_energies": {"favours_the_defect": "most", "chemical_potentials_from_elements_at_0_K_eV": {"O": -1.1}, "in_equilibrium_with": ["the phases into which the crystal would decompose, in its place", "O₂ gas at 1000 K and 1 bar"]}, "opposite_growth": {"chemical_potentials_from_elements_at_0_K_eV": {"O": -2.94}, "in_equilibrium_with": ["the phases into which the crystal would decompose, in its place", "solid La₂MoO₆ from the Materials Project", "solid La₄Mo₂O₁₁ from the Materials Project"], "adds_to_formation_energy_eV": 1.84}, "capture_of_a_carrier": {"charge_before": -1, "captures": "hole", "zero_phonon_line_eV": 2.21, "relaxation_energy_eV": null, "mean_phonon_energy_meV": null, "huang_rhys_factor": null, "classical_barrier_to_nonradiative_capture_eV": null, "emission_peak_if_radiative_eV": null, "emission_width_at_300_K_eV": null}}, "structure": {"cell": {"a": 10.294, "c": 9.939}, "sites": [["La", "18f", 0.0482, 0.2566, 0.6486], ["Mo", "3a", 0, 0, 0], ["O", "18f", 0.0375, 0.2277, 0.4046], ["O", "18f", 0.0403, 0.1754, 0.8939]], "relaxed_in": "r²SCAN", "starting_structure": "a calculated one from the Alexandria database"}, "ground_state": {"method": "r²SCAN", "program": "our DFT code", "energy_above_hull_meV_per_atom": 8, "magnetic_order": "none"}, "notes_on_the_results": {"notes": ["Aligned by the mean electrostatic potential, HSE06's valence-band top lies 0.66 eV below r²SCAN's, and its conduction-band bottom 0.29 eV above r²SCAN's, whose gap is 2.78 eV with the supercell's settings. Unless it is said below, a deep level stays put while those edges move, so its depth changes by that edge's shift.", "The formation energies and levels are from single points in our DFT code with r²SCAN, at the same k-point, on the structures that VASP relaxed: the perfect cell's and the defect's at charges of +2, +1, 0, −1 and −2. The elements' energies are our DFT code's too, as the chemical potentials are. The structures, the spins, the orbitals that decide which states count and the relaxation that follows a capture are VASP's. So are r²SCAN's own gap and band edges above, and the energy by which the perfect crystal traps a carrier, which therefore compares only roughly with the energies here.", "The level (+2/0) takes more than one electron at once, but there the charge +1 lies 0.03 eV higher, so near that a negative U isn't shown. The level (0/−2) takes more than one electron at once (negative U), and there the charge −1 lies 0.38 eV higher.", "At a charge of −2, it has 3 La at 2.21 Å and 3 O at 2.69 Å. At a charge of 0, it has 1 O at 1.50 Å. At a charge of +2, it has 2 O at 1.48 Å.", "These energies put the crystal 8 meV per atom above its competing phases of other formulas, which is within the functional's error, so it is taken as level with them, which narrows the chemical potentials' range or fixes them. From its element at 0 K, whatever else that would form, it costs 1.10 eV less.", "At a charge of −1 the defect can capture a hole from the valence-band top, which frees 2.21 eV. The energy that the atoms then give to phonons is uncertain, since before they move the captured carrier may lie partly in a band, so it isn't given, and nor is what follows from it. Any error in HSE06's gap passes into these energies. This capture is at the level (0/−1), 2.21 eV above the valence-band top and 1.52 eV below the conduction-band bottom. That isn't among the levels above, since the state at a charge of −1 misses being stable by 0.38 eV where it comes nearest. In that state, with one unpaired electron and 68% of the atoms' spin on one O, it has 3 La at 2.35 Å and 6 O at 2.60 to 2.67 Å. The hole is taken from its band's edge, though by this method it first traps itself in this crystal, by 0.69 eV, which would lower the zero-phonon line by as much.", "A separate search, for the crystal's doping limits, found this defect lower, with a formation energy at the valence-band top of 9.04 eV at a charge of −3 (for a charged state, that is VASP's energy plus the two codes' difference in this study). So which charges are stable isn't settled, nor is any level or energy that this undercuts.", "These numbers aren't settled, and are only for information. The charges that came out stable are +2, 0 and −2.", "O₂ is taken as no richer than at 1000 K and 1 bar, and all else is at 0 K. With the Fermi level less than 0.04 eV above the valence-band top, or less than 0.92 eV below the conduction-band bottom, its energy is below zero, so it would form until it had pushed the Fermi level back."]}, "run_times": {"this_property": ["Our DFT code, r²SCAN single point, 7 runs: from 9 s (19 atoms, 54 k-points) to 2.1 min (58 atoms, 1 k-point, charged cell) on 4 vCPUs (Intel Xeon), summing to 6.9 min.", "Our DFT code, HSE06 single point with band energies (19 atoms, 54 k-points, bands at 2 k-points): 2.5 min on 16 vCPUs (AMD EPYC).", "Our DFT code, r²SCAN single point with band energies (19 atoms, 81 k-points, bands at 4 k-points): 19 s on 4 vCPUs (Intel Xeon Platinum 8488C).", "Our DFT code, r²SCAN DFPT Γ-point phonons, permittivity and Born charges with their ground state (19 atoms, 54 k-points, further k-points of its own for the field's response): 2.0 min on 4 vCPUs (Intel Xeon 6975P-C).", "pydefect, finite-size charge corrections, 18 runs: 2 to 4 s each on 4 vCPUs (AMD EPYC), summing to 52 s.", "Its runs, timed or not, include those on the perfect crystal, and any on an element, but not those behind its hull of competing phases."]}}